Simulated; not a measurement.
{"formula": "BaPt2S3", "space_group": "P4_12_12", "property": "relaxed structure and formation energy", "method": {"name": "r²SCAN", "program": "our DFT code", "known_error": "On compounds other than oxides and halides in our tests, it missed measured formation enthalpies by 0.06 eV per atom and volumes by 1.6% on average. Its competing phases and elements may have used any of our builds. Put on one zero, their energies agreed within 0.13 meV per atom in nine of ten, but about one magnetic run in fifty ended in another state."}, "notes": ["A learned potential took the relaxation's first steps, and DFT finished it. No distortion of lower symmetry was looked for, except any that an order of spins or orbitals brings, so the crystal may be unstable against one.", "The values with spin–orbit coupling rest on a further run, with no atom moved. All the others leave it out. In our tests on six compounds, our DFT code and VASP differed by 0.01 eV per atom on average in the coupling's effect on the formation energy.", "The hull is built from a list of measured and predicted phases of these elements, in the same method. Most of those were relaxed by a learned potential and then loosely by DFT, which in a few left the potential's cell as it was.", "In our tests the cohesive energies of 22 transition metals missed by 0.4 eV per atom on average, and a compound carries its elements' errors in proportion.", "A label such as S1 counts that element's sites, in the structure's order.", "The formation energy is relative to bcc Ba, fcc Pt and orthorhombic S₈.", "The gap in r²SCAN is typically 20 to 30% too narrow, by our tests."], "values": {"formation_energy_eV_per_atom": -1.173, "energy_above_hull_meV_per_atom": 0, "cohesive_energy_eV_per_atom": 4.88, "band_gap_eV": 1.25, "gap_is_direct": false, "least_direct_gap_eV": 1.54, "density_g_per_cm3": 7.2, "volume_Å3_per_atom": 23.97, "magnetic_order": "none", "formation_energy_with_spin_orbit_eV_per_atom": -1.155, "band_gap_with_spin_orbit_eV": 1.23, "least_direct_gap_with_spin_orbit_eV": 1.52, "dimensions_of_bonding": 3, "is_polar": false, "nearest_neighbours_Å": {"Pt–S": 2.3, "Ba–S": 3.19}, "neighbours": {"Ba": "6 S (2 at 3.19, 2 at 3.36 and 2 at 3.52 Å) and 2 Pt at 3.52 Å [BaS₆ octahedron, uneven bonds, angles 74 to 105°; 3 more S at 4.17 to 4.25 Å]", "Pt": "4 S (2 at 2.30, 1 at 2.34 and 1 at 2.35 Å) [PtS₄ square, angles 84 to 96°]", "S1": "4 Pt at 2.30 Å", "S2": "2 Pt at 2.34 and 2.35 Å (93° apart) and 3 Ba (1 at 3.19, 1 at 3.36 and 1 at 3.52 Å)"}, "shortest_distances_of_other_pairs_Å": {"Pt–Pt": 3.41}, "lowest_mixture_of_other_formulas": [{"formula": "PtS", "space_group": "P4_2/mmc", "share_of_atoms": 0.667, "formation_energy_eV_per_atom": -0.546, "structure_is_from": "the Materials Project"}, {"formula": "BaS", "space_group": "Fm-3m", "share_of_atoms": 0.333, "formation_energy_eV_per_atom": -2.428, "structure_is_from": "the Materials Project"}], "energy_above_that_mixture_meV_per_atom": 0}, "measured": ["Measured at an unlisted temperature: a = 6.765 Å and c = 12.349 Å (Huster, Journal of the Less-Common Metals 84, 125, 1982; COD 1530109). The relaxed volume is 1.8% larger. In the measured cell, the relaxed fractional coordinates put every atom within 0.04 Å of its measured place.", "Measured: volume 23.55 Å³/atom (diffraction)."], "structure": {"cell": {"a": 6.815, "c": 12.387}, "sites": [["Ba", "4a", 0.1768, 0.1768, 0], ["Pt", "8b", 0.0062, 0.25, 0.3749], ["S", "4a", 0.7444, 0.7444, 0], ["S", "8b", 0.165, 0.256, 0.7461]], "relaxed_in": "r²SCAN", "before_relaxation": {"source": "a measured one from the Crystallography Open Database", "space_group": "P4_12_12", "cell": {"a": 6.765, "c": 12.349}, "sites": [["Ba", "4a", 0.1782, 0.1782, 0], ["Pt", "8b", 0.0064, 0.2492, 0.3752], ["S", "4a", 0.7406, 0.7406, 0], ["S", "8b", 0.1631, 0.2561, 0.7468]]}}, "notes_on_the_results": {"notes": ["Through its 6 S, Ba shares edges with 4 Ba, and corners with 4 Ba (Ba–S–Ba 165°) and 12 Pt. Through its 4 S, Pt shares edges with 2 Pt, and corners with 6 Ba and 4 Pt (Pt–S–Pt 115 to 118°).", "Another structure of this formula, one from the Materials Project in space group P4_12_12 too, lies 4 meV per atom below the crystal, which counts as a tie, and its volume is about 5% smaller.", "The relaxed crystal is itself among the listed phases, one from the Materials Project, and the Materials Project or the COD lists a sample in its space group.", "No moments survive from a start with parallel spins.", "The band gap is indirect, from Γ to a point near k = (0.37, 0.34, 0). The least direct gap lies at a point near k = (0.4, 0, 0). Here k is in the reciprocal axes of the conventional cell."]}, "run_times": {"relaxation_and_ground_state": ["Our DFT code, r²SCAN single point, 3 runs (24 atoms): from 19 s (18 k-points) to 40 s (64 k-points) on 4 vCPUs (AMD EPYC), summing to 82 s.", "Our DFT code, r²SCAN relaxation (24 atoms, 16 k-points, 5 steps): 34 s on 4 vCPUs (AMD EPYC).", "Our DFT code, r²SCAN single point with band energies, 2 runs (24 atoms, 16 k-points): 20 s (bands at 30 k-points) and 20 s (bands at 27 k-points) on 16 vCPUs (AMD EPYC).", "Our DFT code, r²SCAN single point with band energies, 2 runs (24 atoms, 16 k-points, bands at 10 k-points): 29 to 33 s each on 4 vCPUs (AMD EPYC).", "Our DFT code, r²SCAN+SOC single point with band energies (24 atoms, 18 k-points, bands at 13 k-points): 29 s on 16 vCPUs (AMD EPYC).", "Together these used 30 vCPU-minutes."]}}